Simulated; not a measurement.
{"formula": "CdSe", "space_group": "P6_3mc", "property": "the optical frequencies, with the atoms that move in each", "method": {"name": "lattice dynamics at Γ, starting from the crystal as relaxed in vdW-DF-cx", "program": "VASP 6.6.1", "run_in": "vdW-DF-cx", "as_run": ["VASP calculated the vibrations at Γ from displacements in vdW-DF-cx, for the relaxed crystal."], "in_general": "The harmonic frequencies at the zone centre of the primitive cell are calculated in the ground state's own method and magnetic order, for a metal or an insulator. They leave out the longitudinal shift, anharmonicity and the rest of the zone, so they can't show that a crystal is stable. Against 15 or more crystals' measurements, r²SCAN's and HSE06's highest frequency was typically 2 or 3% off, more if soft. Our DFT code gives the force constants, or VASP the forces on displaced atoms, from which our own scripts take them. The scripts impose the crystal's symmetry and the acoustic sum rule, and find the modes."}, "notes": ["VASP calculated the vibrations at Γ from displacements in vdW-DF-cx, for the relaxed crystal."], "values": {"lowest_optical_vibration_at_Γ_in_cm⁻¹": 29, "highest_vibration_at_Γ_without_the_longitudinal_shift_in_cm⁻¹": 184}, "structure": {"cell": {"a": 4.317, "c": 7.053}, "sites": [["Cd", "2b", "1/3", "2/3", 0], ["Se", "2b", "1/3", "2/3", 0.3753]], "relaxed_in": "vdW-DF-cx", "starting_structure": "a measured one from the Crystallography Open Database"}, "notes_on_the_results": {"notes": ["Optical vibrations at Γ in cm⁻¹, each with the element that has the largest share of its kinetic energy: 29 (×2, 65% Cd), 120 (84% Cd), 165 (59% Se), 168 (×2, 59% Se), 171 (×2, 65% Se), 184 (84% Se). In a polar crystal these are the transverse frequencies.", "Each element's frequency in cm⁻¹, if one of its atoms moved in every primitive cell, all in step, with the other atoms held, as a root mean square over sites and directions: Cd 111 and Se 140. The root mean square of all the frequencies at Γ, with the three acoustic ones as zero, is 126 cm⁻¹."]}, "run_times": {"this_calculation": ["VASP, vdW-DF-cx forces in one displaced cell for Γ phonons, 8 runs (4 atoms): from 64 s (486 k-points) to 3.3 min (1,764 k-points) on 16 vCPUs, summing to 19 min."]}}